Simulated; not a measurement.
{"formula": "CH7N7O4", "space_group": "Pc", "property": "effective masses", "method": {"name": "r²SCAN+rVV10 without spin–orbit coupling or phonons, as the bare bands' conductivity masses, averaged over each edge's carriers at 300 K", "program": "The DFT code and BoltzTraP2 26.3.1"}, "notes": ["A carrier's mass is the harmonic mean over directions.", "The distance to the next band is the least at one k-point, among the states within 0.1 eV of the edge.", "A density-of-states mass gives the effective density of states at 300 K, and can lie under the conductivity mass where a band isn't parabolic.", "Values are capped at 50 mₑ. A heavier mass is only rough, and the interpolation's noise can make it far too light.", "Coordinates of k are in the reciprocal axes of the conventional cell.", "The remaining notes are on the crystal's structure and ground state.", "In a crystal of molecules, the gap in r²SCAN+rVV10 was typically 35 to 45% narrower than by G₀W₀ in our tests."], "caution": "The crystal's structure or ground state is in some doubt; see the notes after the results.", "values": {"electron_mass_mₑ": 20, "electron_masses_by_direction_mₑ": {"along b": 11, "at 16° from the normal to the bc plane": 29, "at 16° from c": 40}, "electron_density_of_states_mass_mₑ": 11, "effective_density_of_conduction_states_at_300_K_per_cm3": 8.6e+20, "conduction_bottom_at": "zone-boundary point k = (0.5, 0, 0)", "distance_to_the_next_conduction_band_eV": 0.0, "hole_mass_mₑ": 4.5, "hole_masses_by_direction_mₑ": {"along a": 1.5, "normal to the ab plane": "over 50", "along b": "over 50"}, "hole_density_of_states_mass_mₑ": 11, "effective_density_of_valence_states_at_300_K_per_cm3": 8.8e+20, "valence_top_at": "zone-boundary point k = (0, 0.5, 0)", "distance_to_the_next_valence_band_eV": 0.0}, "structure": {"cell": {"a": 3.35, "b": 7.258, "c": 13.778, "beta": 95.1}, "sites": [["C", "2a", 0.0064, 0.0295, -0.0034], ["H", "2a", 0.0626, 0.127, 0.6186], ["H", "2a", 0.0482, 0.3546, 0.8515], ["H", "2a", 0.2102, 0.0639, 0.372], ["H", "2a", 0.266, 0.2166, 0.4701], ["H", "2a", 0.6569, 0.2217, 0.8232], ["H", "2a", 0.7509, 0.2853, 0.9992], ["H", "2a", 0.819, 0.0825, 0.1316], ["O", "2a", 0.295, 0.3511, 0.6727], ["O", "2a", 0.3324, 0.4041, 0.3046], ["O", "2a", 0.5214, 0.4378, 0.5367], ["O", "2a", 0.5667, 0.1432, 0.2585], ["N", "2a", 0.1644, 0.0951, 0.4415], ["N", "2a", 0.4486, 0.4671, 0.6224], ["N", "2a", 0.4752, 0.3072, 0.2438], ["N", "2a", 0.5577, 0.3602, 0.1516], ["N", "2a", 0.9019, 0.1953, 0.9594], ["N", "2a", 0.9346, 0.2265, 0.8599], ["N", "2a", 0.9513, 0.0081, 0.5888]], "relaxed_in": "r²SCAN+rVV10", "starting_structure": "a measured one from the Crystallography Open Database"}, "ground_state": {"method": "r²SCAN+rVV10", "program": "dft", "energy_above_hull_meV_per_atom": 481, "magnetic_order": "none"}, "notes_on_the_results": {"notes": ["Holes, whose edge lies at the zone-boundary point k = (0, 0.5, 0): 1.51 mₑ along a, 220 normal to the ab plane and 1400 along b, with a harmonic mean of 4.49. Their density-of-states mass, with all bands and valleys, is 10.7 mₑ. At the edge's own wavevector, the next band lies 0.01 eV lower. Among the states within 0.1 eV of the edge, that vertical distance falls to zero.", "The remaining notes are on the crystal's structure and ground state.", "Its volume ends 8% smaller and its cell's a ends 7% shorter than in the measured structure from which it began. The calculation leaves out thermal and zero-point expansion."], "on_the_method": {"known_error": "We have no test on crystals of molecules or on bands as narrow as its electrons' and holes', whose masses depend strongly on the functional, and whose real carriers often hop as small polarons."}}, "run_times": {"this_property": ["r²SCAN+rVV10 single point with band energies, 6 runs (38 atoms, 36 k-points): from 10 s (bands at 1 k-point) to 69 s (bands at 320 k-points) on 16 vCPUs (Intel Xeon), summing to 4.1 min.", "BoltzTraP2, band interpolation and Boltzmann transport (38 atoms, 4 bands, 439 irreducible k-points): 4 s on 4 vCPUs (AMD EPYC).", "Together these used 66 vCPU-minutes."]}}